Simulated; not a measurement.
{"formula": "BaAu6Bi2", "space_group": "Immm", "property": "Mössbauer parameters", "of": {"nucleus": "197Au"}, "method": {"name": "r²SCAN+rVV10", "program": "dft", "known_error": "Those of linear gold(I) were 11 to 38% too small, and those of square-planar gold(III) up to 1.9 mm/s off, most of all where the measured one is near zero."}, "notes": ["Spin–orbit coupling is left out, which can move the gradients at and beside Au and Bi. In our tests it moved some heavy elements' by next to nothing, and Bi's in Bi₂Se₃ by over half.", "The line was fitted to shifts from −1.47 to +2.45 mm/s, so one outside that range may be further off."], "structure": {"cell": {"a": 4.306, "b": 7.399, "c": 13.87}, "sites": [["Ba", "2a", 0, 0, 0], ["Au", "4h", 0, 0.1859, 0.5], ["Au", "8l", 0, 0.302, 0.3163], ["Bi", "4j", 0.5, 0, 0.3592]], "relaxed_in": "r²SCAN+rVV10", "starting_structure": "a calculated one from the Alexandria database"}, "values": {"sites": {"Au1": {"isomer_shift_mm_per_s": null, "quadrupole_splitting_mm_per_s": -3.25, "Vzz_1e21_V_per_m2": -30.0, "asymmetry": 0.37, "Vzz_axis": "along c"}, "Au2": {"isomer_shift_mm_per_s": null, "quadrupole_splitting_mm_per_s": -1.72, "Vzz_1e21_V_per_m2": -16.1, "asymmetry": 0.15, "Vzz_axis": "towards a neighbouring Bi"}}}, "ground_state": {"method": "r²SCAN+rVV10", "program": "dft", "energy_above_hull_meV_per_atom": 121, "magnetic_order": "none"}, "notes_on_the_results": {"notes": ["The parameters are for atoms at rest. Velocities are for the γ ray of 77.3 keV. The splitting has the sign of eQVzz, for the ground level's tabulated quadrupole moment Q of +547 mb (Stone, IAEA, INDC(NDS)-0833, 2021). A site's number counts its element's sites in the structure's order.", "At Au1 the isomer shift comes out as +4.14 mm/s.", "At Au2 the isomer shift comes out as +2.23 mm/s.", "By Löwdin's projections in the DFT code, Au1's d orbitals hold 9.71 electrons, and dxy + dx²−y² − (dxz + dyz)/2 − dz² is +0.03, with z along the axis of Vzz; Au2's d orbitals hold 9.74 electrons, and dxy + dx²−y² − (dxz + dyz)/2 − dz² is +0.08, with z along the axis of Vzz. These counts move charge from anions to cations, so they compare only between sites with like neighbours, and to about 0.03 electron. A positive imbalance makes Vzz more positive, but uneven p orbitals, which aren't counted, often outweigh it.", "The isomer shift is against a source in Pt, from the density at the nucleus by a straight line that is fitted to the measured shifts of 12 sites. It misses those by nearly a fifth of their range, so the shift isn't given as a value."]}, "run_times": {"this_property": ["r²SCAN+rVV10 single point with electric field gradients (9 atoms, 2,000 k-points): 23 s on 16 vCPUs (Intel Xeon).", "r²SCAN+rVV10 single point with electric field gradients on a coarser k-mesh as a check (9 atoms, 960 k-points): 39 s on 4 vCPUs (Intel Xeon).", "r²SCAN+rVV10 single point (9 atoms, 432 k-points): 15 s on 16 vCPUs (Intel Xeon).", "Together these used 13 vCPU-minutes."]}}